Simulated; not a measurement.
{"series": "Ions by the loss of dmamp from Ge(dmamp)X, in the gas", "what_changes": "the ligand X", "about": "These values are gathered from the members' own records, and the series may have further members that aren't given here. A pair of members is compared in the methods that have both. The methods disagree on it if two put it in opposite orders, each by more than any stated margin, and it's otherwise too close to tell if one is within that margin. Signs are counted likewise. A percentage is null where the mean size is within the margin. Agreement between methods doesn't show that they're right.", "quantities": [{"quantity": "the threshold at 0 K of dissociative attachment, with the electron on what is lost, in eV", "methods_and_checks": ["A threshold is the least energy that an electron has to bring for the parts at rest, with no barrier or resonance calculated, and a negative one means that the step gives out energy. Single points in PySCF, in a triple-zeta basis with diffuse functions (quadruple zeta for CCSD(T)), on ωB97X-D3(BJ) structures, with a shared spin–orbit shift and, unless the value is vertical, zero-point energy. A member may never have been made. Each ion has the lowest form that any start reached. Other isomers weren't searched for, and may lie lower. Thresholds of attachment aren't checked against measurements."], "members": [{"member": "e⁻ + GeF(dmamp) → GeF + dmamp⁻ (X = F)", "ωB97M-V": 2.8, "PBE0-D3(BJ)": 2.78, "r²SCAN-D4": 2.76, "B2GP-PLYP-D3(BJ)": 2.92}, {"member": "e⁻ + Ge(NH2)(dmamp) → Ge(NH2) + dmamp⁻ (X = NH2, amido)", "ωB97M-V": 2.19, "PBE0-D3(BJ)": 2.18, "r²SCAN-D4": 2.1, "B2GP-PLYP-D3(BJ)": 2.3}, {"member": "e⁻ + Ge(OH)(dmamp) → Ge(OH) + dmamp⁻ (X = OH, hydroxo)", "ωB97M-V": 2.56, "PBE0-D3(BJ)": 2.53, "r²SCAN-D4": 2.49, "B2GP-PLYP-D3(BJ)": 2.68}, {"member": "e⁻ + Ge(dmamp)2 → Ge(dmamp) + dmamp⁻ (X = dmamp, 1-dimethylamino-2-methyl-2-propoxo)", "ωB97M-V": 2.26, "PBE0-D3(BJ)": 2.11, "r²SCAN-D4": 2.06, "B2GP-PLYP-D3(BJ)": 2.27}], "agreement": {"margin": 0.05, "all methods": {"on_each_member's_sign": {"agree": 4, "disagree": 0}, "on_each_pair's_order": {"agree": 5, "disagree": 1}}, "PBE0-D3(BJ) against ωB97M-V": {"on_each_member's_sign": {"agree": 4, "disagree": 0}, "on_each_pair's_order": {"agree": 5, "disagree": 1}, "mean_difference": -0.0525, "mean_absolute_difference_as_percent_of_the_mean_size": 2.1, "mean_absolute_difference_in_changes_between_members_as_percent_of_their_mean_size": 20.2}, "r²SCAN-D4 against ωB97M-V": {"on_each_member's_sign": {"agree": 4, "disagree": 0}, "on_each_pair's_order": {"agree": 5, "disagree": 0, "too_close_to_tell": 1}, "mean_difference": -0.1, "mean_absolute_difference_as_percent_of_the_mean_size": 4.1, "mean_absolute_difference_in_changes_between_members_as_percent_of_their_mean_size": 23.5}, "B2GP-PLYP-D3(BJ) against ωB97M-V": {"on_each_member's_sign": {"agree": 4, "disagree": 0}, "on_each_pair's_order": {"agree": 5, "disagree": 0, "too_close_to_tell": 1}, "mean_difference": 0.09, "mean_absolute_difference_as_percent_of_the_mean_size": 3.7, "mean_absolute_difference_in_changes_between_members_as_percent_of_their_mean_size": 16.0}}}, {"quantity": "the threshold at 0 K of dissociative ionisation, in eV", "methods_and_checks": ["A threshold is the least energy that an electron has to bring for the parts at rest, with no barrier or resonance calculated, and a negative one means that the step gives out energy. Single points in PySCF, in a triple-zeta basis with diffuse functions (quadruple zeta for CCSD(T)), on ωB97X-D3(BJ) structures, with a shared spin–orbit shift and, unless the value is vertical, zero-point energy. A member may never have been made. Each ion has the lowest form that any start reached. Other isomers weren't searched for, and may lie lower. The check that follows covers only the members that are marked as within it. On 16 measured thresholds of dissociative ionisation (of halomethanes, three hydrides and three carbonyls), ωB97M-V is off by a mean of 0.25 eV (2.1%), which passes the limit of 3% that was set beforehand, as do its trends."], "members": [{"member": "e⁻ + GeF(dmamp) → GeF⁺ + dmamp + 2 e⁻ (X = F)", "ωB97M-V": 12.16, "PBE0-D3(BJ)": 12.08, "r²SCAN-D4": 12.08, "B2GP-PLYP-D3(BJ)": 12.43}, {"member": "e⁻ + Ge(NH2)(dmamp) → Ge(NH2)⁺ + dmamp + 2 e⁻ (X = NH2, amido)", "ωB97M-V": 10.89, "PBE0-D3(BJ)": 10.81, "r²SCAN-D4": 10.76, "B2GP-PLYP-D3(BJ)": 11.14}, {"member": "e⁻ + Ge(OH)(dmamp) → Ge(OH)⁺ + dmamp + 2 e⁻ (X = OH, hydroxo)", "ωB97M-V": 11.27, "PBE0-D3(BJ)": 11.18, "r²SCAN-D4": 11.15, "B2GP-PLYP-D3(BJ)": 11.53}, {"member": "e⁻ + Ge(dmamp)2 → Ge(dmamp)⁺ + dmamp + 2 e⁻ (X = dmamp, 1-dimethylamino-2-methyl-2-propoxo)", "ωB97M-V": 9.31, "PBE0-D3(BJ)": 9.04, "r²SCAN-D4": 8.98, "B2GP-PLYP-D3(BJ)": 9.38}], "agreement": {"margin": 0.05, "all methods": {"on_each_member's_sign": {"agree": 4, "disagree": 0}, "on_each_pair's_order": {"agree": 6, "disagree": 0}}, "PBE0-D3(BJ) against ωB97M-V": {"on_each_member's_sign": {"agree": 4, "disagree": 0}, "on_each_pair's_order": {"agree": 6, "disagree": 0}, "mean_difference": -0.13, "mean_absolute_difference_as_percent_of_the_mean_size": 1.2, "mean_absolute_difference_in_changes_between_members_as_percent_of_their_mean_size": 6.5}, "r²SCAN-D4 against ωB97M-V": {"on_each_member's_sign": {"agree": 4, "disagree": 0}, "on_each_pair's_order": {"agree": 6, "disagree": 0}, "mean_difference": -0.165, "mean_absolute_difference_as_percent_of_the_mean_size": 1.5, "mean_absolute_difference_in_changes_between_members_as_percent_of_their_mean_size": 8.5}, "B2GP-PLYP-D3(BJ) against ωB97M-V": {"on_each_member's_sign": {"agree": 4, "disagree": 0}, "on_each_pair's_order": {"agree": 6, "disagree": 0}, "mean_difference": 0.212, "mean_absolute_difference_as_percent_of_the_mean_size": 1.9, "mean_absolute_difference_in_changes_between_members_as_percent_of_their_mean_size": 6.8}}}, {"quantity": "the threshold at 0 K of dissociative attachment, with the electron on what remains, in eV", "methods_and_checks": ["A threshold is the least energy that an electron has to bring for the parts at rest, with no barrier or resonance calculated, and a negative one means that the step gives out energy. Single points in PySCF, in a triple-zeta basis with diffuse functions (quadruple zeta for CCSD(T)), on ωB97X-D3(BJ) structures, with a shared spin–orbit shift and, unless the value is vertical, zero-point energy. A member may never have been made. Each ion has the lowest form that any start reached. Other isomers weren't searched for, and may lie lower. Thresholds of attachment aren't checked against measurements."], "members": [{"member": "e⁻ + GeF(dmamp) → GeF⁻ + dmamp (X = F)", "ωB97M-V": 3.82, "PBE0-D3(BJ)": 3.47, "r²SCAN-D4": 3.32, "B2GP-PLYP-D3(BJ)": 4.03}, {"member": "e⁻ + Ge(NH2)(dmamp) → Ge(NH2)⁻ + dmamp (X = NH2, amido)", "ωB97M-V": 3.97, "PBE0-D3(BJ)": 3.64, "r²SCAN-D4": 3.44, "B2GP-PLYP-D3(BJ)": 4.17}, {"member": "e⁻ + Ge(OH)(dmamp) → Ge(OH)⁻ + dmamp (X = OH, hydroxo)", "ωB97M-V": 3.96, "PBE0-D3(BJ)": 3.6, "r²SCAN-D4": 3.43, "B2GP-PLYP-D3(BJ)": 4.17}, {"member": "e⁻ + Ge(dmamp)2 → Ge(dmamp)⁻ (rearranged) + dmamp (X = dmamp, 1-dimethylamino-2-methyl-2-propoxo)", "note": "Ge(dmamp)⁻ has 1 stretched or broken Ge–N bond (4.86 Å). So this value isn't comparable with an intact ion's.", "ωB97M-V": 4.06, "PBE0-D3(BJ)": 3.67, "r²SCAN-D4": 3.48, "B2GP-PLYP-D3(BJ)": 4.25}], "agreement": {"margin": 0.05, "all methods": {"on_each_member's_sign": {"agree": 4, "disagree": 0}, "on_each_pair's_order": {"agree": 3, "disagree": 0, "too_close_to_tell": 3}}, "PBE0-D3(BJ) against ωB97M-V": {"on_each_member's_sign": {"agree": 4, "disagree": 0}, "on_each_pair's_order": {"agree": 4, "disagree": 0, "too_close_to_tell": 2}, "mean_difference": -0.357, "mean_absolute_difference_as_percent_of_the_mean_size": 9.0, "mean_absolute_difference_in_changes_between_members_as_percent_of_their_mean_size": 26.0}, "r²SCAN-D4 against ωB97M-V": {"on_each_member's_sign": {"agree": 4, "disagree": 0}, "on_each_pair's_order": {"agree": 3, "disagree": 0, "too_close_to_tell": 3}, "mean_difference": -0.535, "mean_absolute_difference_as_percent_of_the_mean_size": 13.5, "mean_absolute_difference_in_changes_between_members_as_percent_of_their_mean_size": 32.9}, "B2GP-PLYP-D3(BJ) against ωB97M-V": {"on_each_member's_sign": {"agree": 4, "disagree": 0}, "on_each_pair's_order": {"agree": 5, "disagree": 0, "too_close_to_tell": 1}, "mean_difference": 0.203, "mean_absolute_difference_as_percent_of_the_mean_size": 5.1, "mean_absolute_difference_in_changes_between_members_as_percent_of_their_mean_size": 9.6}}}]}